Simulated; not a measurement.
{"formula": "NiIr8", "space_group": "I4/mmm", "property": "relaxed structure and formation energy", "method": {"name": "r²SCAN", "program": "dft", "known_error": "On alloys and other crystals with few anions or none in our tests, it missed measured formation enthalpies by 0.05 eV per atom and volumes by 1.5% on average. Its competing phases and elements may have used one too. Put on one zero, their energies agreed within 0.13 meV per atom in nine of ten, but about one magnetic run in fifty ended in another state."}, "notes": ["A learned potential took the relaxation's first steps, and DFT finished it. No distortion of lower symmetry was looked for, except any that an order of spins or orbitals brings, so the crystal may be unstable against one.", "The values with spin–orbit coupling rest on a further run, with no atom moved. All the others leave it out.", "The hull is built from a list of measured and predicted phases of these elements, in the same method. Most of those were relaxed by a learned potential and then loosely by DFT, which in a few left the potential's cell as it was.", "In our tests the cohesive energies of 22 transition metals missed by 0.4 eV per atom on average, and a compound carries its elements' errors in proportion.", "The states at the Fermi level are averaged over about 0.1 eV.", "A label such as Ir1 counts that element's sites, in the structure's order.", "The formation energy is relative to ferromagnetic fcc Ni and fcc Ir.", "Our list of phases has no other structure of this formula, so none was compared."], "values": {"formation_energy_eV_per_atom": 0.028, "energy_above_hull_meV_per_atom": 33, "cohesive_energy_eV_per_atom": 6.82, "band_gap_eV": 0.0, "states_at_fermi_level_per_eV_per_atom": 1.06, "unenhanced_sommerfeld_coefficient_mJ_per_K2_per_mol_of_atoms": 2.51, "density_g_per_cm3": 21.23, "volume_Å3_per_atom": 13.87, "magnetic_order": "none", "list_of_orders": [{"order": "spins opposed in half of the Ni–Ni pairs at 6.03 Å (0.3 μB on Ni)", "energy_meV_per_magnetic_atom": -2.1}, {"order": "spins opposed in all of the Ni–Ni pairs at 6.03 Å (0.3 μB on Ni)", "energy_meV_per_magnetic_atom": -1.7}, {"order": "no moments", "energy_meV_per_magnetic_atom": 0}], "formation_energy_with_spin_orbit_eV_per_atom": 0.019, "band_gap_with_spin_orbit_eV": 0.0, "states_at_fermi_level_with_spin_orbit_per_eV_per_atom": 1.09, "dimensions_of_bonding": 3, "is_polar": false, "nearest_neighbours_Å": {"Ir–Ir": 2.69, "Ni–Ir": 2.69}, "neighbours": {"Ni": "12 Ir (4 at 2.69 and 8 at 2.70 Å) [cuboctahedron]", "Ir1": "10 Ir (4 at 2.69 and 6 at 2.70 Å) and 2 Ni at 2.70 Å [cuboctahedron]", "Ir2": "11 Ir (2 at 2.69 and 9 at 2.70 Å) and 1 Ni at 2.69 Å [cuboctahedron]"}, "shortest_distances_of_other_pairs_Å": {"Ni–Ni": 3.82}, "lowest_mixture_of_other_formulas": [{"formula": "Ir", "share_of_atoms": 0.778}, {"formula": "NiIr", "space_group": "I4_1/amd", "share_of_atoms": 0.222, "formation_energy_eV_per_atom": -0.021, "structure_is_from": "Alexandria"}], "energy_above_that_mixture_meV_per_atom": 33}, "structure": {"cell": {"a": 8.09, "c": 3.816}, "sites": [["Ni", "2a", 0, 0, 0], ["Ir", "8h", 0.3329, 0.3329, 0], ["Ir", "8i", 0.3329, 0, 0]], "relaxed_in": "r²SCAN", "before_relaxation": {"source": "a calculated one from the Alexandria database", "space_group": "I4/mmm", "cell": {"a": 8.158, "c": 3.85}, "sites": [["Ni", "2a", 0, 0, 0], ["Ir", "8h", 0.3328, 0.3328, 0], ["Ir", "8i", 0.3332, 0, 0]]}}, "notes_on_the_results": {"notes": ["The relaxed crystal is itself among the listed phases, one from Alexandria.", "No state is clearly lower than this one, of those found from ten collinear starts. The list's distances and energies, per Ni, are from rougher runs with fewer k-points, on the structure relaxed from parallel spins. With the two compared states relaxed and with the full k-points, the lowest of them lies 1.6 meV per Ni below this state, which is too little to count."]}, "run_times": {"relaxation_and_ground_state": ["The learned potential PET-OMat, first guess at the structure, which DFT may not use (9 atoms): 9 s on 4 vCPUs (Intel Xeon).", "r²SCAN single point, 9 runs (9 atoms): from 6 s (360 k-points, light settings) to 20 s (360 k-points, spin-polarised, light settings) on 4 vCPUs, summing to 2.1 min.", "r²SCAN single point, 7 runs (spin-polarised): from 9 s (18 atoms, 180 k-points, light settings) to 32 s (18 atoms, 324 k-points) on 16 vCPUs (AMD EPYC), summing to 2.0 min.", "r²SCAN relaxation (9 atoms, 320 k-points, 5 steps): 17 s on 4 vCPUs (Intel Xeon 6975P-C).", "r²SCAN relaxation (9 atoms, 648 k-points, 4 steps): 9 s on 16 vCPUs (Intel Xeon).", "r²SCAN single point with band energies (9 atoms, 360 k-points, bands at 159 k-points): 25 s on 4 vCPUs (AMD EPYC).", "r²SCAN single point with density of states (9 atoms, 192 k-points, 1,536-point k-mesh for the density of states): 16 s on 4 vCPUs (AMD EPYC).", "r²SCAN+SOC single point with density of states (9 atoms, 192 k-points, 1,536-point k-mesh for the density of states): 19 s on 16 vCPUs (AMD EPYC).", "Together these used 52 vCPU-minutes."]}}